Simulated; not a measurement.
{"property": "migration barrier, by several methods", "host": "WSe2", "host_structure": "bulk 2H", "defect": "interstitial Mn", "charge": 2, "unpaired_electrons": 5, "definition": "The highest point of the lowest path that was found on which the guest can travel without end in at least one direction, counted from the defect's lowest form (a form is a relaxed local minimum), at a fixed charge and spin. As for diffusion in equilibrium, the path needn't pass through that form, though a guest that starts there has to get out of it first. The guest may take a host atom's site while that atom stays beside it (within 3.3 Å for the lowest form, unless the path has a lower one, and about 4.7 Å on the way, or 0.3 Å more in the larger cell). It leaves out the energy to form the defect, and any trapping at others. That path is r²SCAN's, for travel within the (0 0 1) plane. A rough first look in r²SCAN tried the charges +3, +2, +1 and 0, and set aside +3, for which it had no lowest form that held its carriers. This one was taken as the lowest of the rest over part of the gap. It needn't be the stable one at a given Fermi level.", "in_every_method": "The structures are r²SCAN's, in fixed supercells on the host's measured lattice (Schutte et al., 1987, doi:10.1016/0022-4596(87)90057-0), and the other methods' values are at those. A method shares the doubts of those that it builds on. There is no zero-point, thermal or spin–orbit term, and the two functionals have no added dispersion term. The number of unpaired electrons is held. A charged cell has a uniform background, and no correction, which would nearly cancel in a barrier.", "check_against_measurements": "Only the two functionals were set against measurements of anything like this defect. The search can miss a lower form or path, which no later method would mend, and a measured barrier can include trapping or be along a harder direction.", "methods": [{"method": "r²SCAN", "program": "dft", "how": "Plane-wave PAW DFT, on the host's measured lattice (Schutte et al., 1987, doi:10.1016/0022-4596(87)90057-0), with the supercell fixed and all atoms free, but for one far atom in each layer, whose two coordinates along the layer were fixed to keep the layers in register. Forms were relaxed from many starts and joined by climbing-image elastic bands, in r²SCAN at 420 eV, in 72 sites with one mean-value k-point. The search then went on from its low forms and hops in 192 sites with one mean-value k-point. In all it took 76 relaxations and 33 bands in r²SCAN. r²SCAN's barrier is from single points on the deciding structures, at 520 eV with 2×2×2 k-points. Those runs were made earlier, and aren't among the times below.", "known_error": "It missed 10 loosely measured barriers of interstitials, most in nitrides, by 0.43 eV on average (at worst 1.15 too low).", "barrier_eV": 0.8}, {"method": "HSE06", "program": "dft", "how": "r²SCAN's value, plus the change from r²SCAN to HSE06 in self-consistent single points, in 72 sites at 520 eV with one mean-value k-point.", "known_error": "With its own structures it did about as well as r²SCAN on those.", "barrier_eV": 0.78}, {"method": "RPA+ on r²SCAN's orbitals", "program": "dft", "how": "r²SCAN's value, plus the change from r²SCAN to exact exchange with random-phase correlation and a local short-range correction, evaluated once on r²SCAN's orbitals. That is for the whole cell of 72 sites at 500 eV, without the cores' correlation, at the one k-point (½, ½, 0).", "known_error": "It wasn't checked on this sort of defect, and was no nearer than r²SCAN to other guests' measured barriers. Another k-point moved its change by up to 0.24 eV in a test with a small gap, and by 0.03 or less in four others.", "barrier_eV": 0.85, "each_run_with_its_scf": ["81.0 minutes on 60 vCPUs, with 52 GiB", "56.2 minutes on 60 vCPUs, with 51 GiB"]}, {"method": "RPA+ on HSE06's orbitals", "program": "dft", "how": "HSE06's value, plus the change from HSE06 to exact exchange with random-phase correlation and a local short-range correction, evaluated once on HSE06's orbitals. That is for the whole cell of 72 sites at 500 eV, without the cores' correlation, at the one k-point (½, ½, 0).", "known_error": "It wasn't checked on this sort of defect, and was no nearer than r²SCAN to other guests' measured barriers. Other k-points moved its change by up to 0.05 eV in five hops in Si and Ge.", "barrier_eV": 0.87, "each_run_with_its_scf": ["118.9 minutes on 60 vCPUs, with 71 GiB", "108.2 minutes on 60 vCPUs, with 71 GiB"]}, {"method": "CCSD(T) embedded in RPA+", "program": "dft", "how": "The value in RPA+ on HSE06's orbitals, plus the change when coupled cluster with singles, doubles and perturbative triples replaces it for a region around the defect, in the same cell and at the same k-point. It keeps about 8 to 11 virtual natural orbitals for each occupied one, with an MP2 correction for more. The rest of the crystal stays in RPA+.", "known_error": "It wasn't checked on this sort of defect, and was no nearer than r²SCAN to other guests' measured barriers. A larger region or more virtual orbitals moved it by up to 0.03 eV in five simple closed-shell hops.", "why_null": "It wasn't run, since a region of whole shells, with all the nearest neighbours of the atoms that change, would have over about 33 occupied orbitals, the limit that was set for these machines' memory.", "barrier_eV": null}], "structures": {"about": "r²SCAN's places in the smaller cell, in Å, of the atoms near the change, at the minimum and then at the saddle, where like atoms are paired by nearness. The saddle needn't lie beside the minimum, so the arrows needn't show a single hop, and an atom's periodic image may be nearer to the guest than the place that is shown.", "unit_cell_ang": [[3.282, 0.0, 0.0], [-1.641, 2.842, 0.0], [0.0, 0.0, 12.96]], "supercell_ang": [[0.0, 11.369, 0.0], [-9.846, 5.685, 0.0], [0.0, 0.0, 12.96]], "atoms": ["Mn 0.00 0.00 0.00 → -0.01 -1.16 0.29", "Se 0.00 -1.94 -1.64 → 0.01 -1.98 -1.86", "Se -1.68 -0.97 1.64 → -1.82 -0.85 1.74", "Se 1.68 -0.97 1.64 → 1.81 -0.85 1.74", "Se -1.68 0.97 -1.64 → -1.62 0.90 -1.60", "Se 1.68 0.97 -1.64 → 1.63 0.90 -1.60", "Se 0.00 1.94 1.64 → -0.01 1.92 1.64", "Se 0.00 -3.79 1.60 → 0.00 -3.73 1.60", "W 0.00 -1.91 3.29 → 0.00 -1.83 3.30"]}, "run_times": ["r²SCAN single point, in the DFT code, 2 runs (73 atoms): 28 to 29 s each on 16 vCPUs (AMD EPYC).", "HSE06 single point, in the DFT code, 2 runs (73 atoms): 228 to 231 s each on 16 vCPUs (AMD EPYC).", "RPA+ single point on r²SCAN's orbitals, in the DFT code, 2 runs (73 atoms): 3,376 to 4,862 s each on 60 vCPUs (AMD EPYC, Intel Xeon).", "RPA+ single point on HSE06's orbitals, in the DFT code, 2 runs (73 atoms): 6,497 to 7,137 s each on 60 vCPUs (AMD EPYC, Intel Xeon)."]}